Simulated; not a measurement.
{"formula": "Y3GaSe6", "space_group": "Cmc2_1", "property": "spin–orbit splittings at the band edges", "method": {"name": "r²SCAN with spin–orbit coupling", "program": "dft", "known_error": "In our tests on 11 semiconductors with no atom heavier than tellurium, r²SCAN's split-off energies were typically 5% under the measured ones (in Carrier and Wei, arXiv:cond-mat/0403409), while its gaps are usually too narrow, and its spin splittings have had only one test against measurement (Sakano et al., arXiv:1205.3005)."}, "notes": ["The bands, and so the gap, were made self-consistent with spin–orbit coupling, with no atom moved.", "Coordinates of k are in the reciprocal axes of the conventional cell.", "The remaining notes are on the crystal's structure and ground state.", "The gap in r²SCAN+rVV10 is typically 20 to 30% too narrow, by our tests."], "values": {"r²SCAN_gap_without_the_coupling_eV": 1.91, "r²SCAN_gap_with_the_coupling_eV": 1.85, "valence_top_at": "Γ", "conduction_bottom_at": "near k = (0.02, 0, 0.36)", "valence_spin_splitting_meV": 0, "valence_spin_splitting_coefficient_α_eV_Å": "under 0.05", "conduction_spin_splitting_meV": 0}, "structure": {"cell": {"a": 11.151, "b": 13.799, "c": 6.703}, "sites": [["Y", "4a", 0, 0.0963, 0], ["Y", "8b", 0.1834, 0.4019, 0.1003], ["Ga", "4a", 0, 0.2974, 0.6357], ["Se", "4a", 0, 0.2811, 0.281], ["Se", "4a", 0, 0.4597, 0.7826], ["Se", "8b", 0.1632, 0.0351, 0.2984], ["Se", "8b", 0.1677, 0.2321, 0.8171]], "relaxed_in": "r²SCAN+rVV10", "starting_structure": "a calculated one from the Alexandria database"}, "ground_state": {"method": "r²SCAN+rVV10", "program": "dft", "energy_above_hull_meV_per_atom": 10, "magnetic_order": "none"}, "notes_on_the_results": {"notes": ["Without the coupling, neither edge is a threefold level that lies clear of the other bands, so no split-off energy is given.", "Spins at the valence edge: the band's two branches lie within 1 meV of each other. Near Γ they have no splitting that is linear in k, or one with a coefficient under 0.05 eV Å. The fit gives about 0.036, which is too small to be resolved here.", "Spins at the conduction edge: the band's two branches lie within 1 meV of each other. The edge lies 0.127 Å⁻¹ from the zone-boundary point k = (0, 0, 0.5), where time reversal makes them meet, and 105 meV lower than the band there. That is more than the splitting, so the edge has been moved by something else, and no linear coefficient describes it."]}, "run_times": {"this_property": ["r²SCAN single point (20 atoms, 16 k-points): 12 s on 4 vCPUs (AMD EPYC).", "r²SCAN single point (20 atoms, 90 k-points): 16 s on 16 vCPUs (AMD EPYC).", "r²SCAN single point with band energies, 2 runs (20 atoms, 16 k-points): 13 s (bands at 24 k-points) and 31 s (bands at 47 k-points) on 16 vCPUs.", "r²SCAN+SOC single point with band energies (20 atoms, 16 k-points, with a search for the band edges over many further k-points): 2.0 min on 16 vCPUs (AMD EPYC).", "Together these used 50 vCPU-minutes."]}}